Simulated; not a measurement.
{"formula": "Y3CrPt12", "space_group": "P4/mmm", "property": "magnetic moments under pressure", "method": {"name": "r²SCAN, from cells of slightly less and more volume with the shape and atoms relaxed, at 0 K", "program": "dft", "known_error": "In our tests of r²SCAN on three strongly magnetic metals, the net moment's fall with pressure was within 12% of the measured one in two of them, but three times too small in YFe₂, and in 29 crystals whose d ln m/d ln V was 1 or more, another meta-GGA found no magnetic order in half, and typically differed by a factor of two in the rest."}, "notes": ["The values leave out spin–orbit coupling.", "The remaining notes are on the crystal's structure and ground state.", "r²SCAN puts the magnetic metals Cr, Fe and Co too low in energy beside many of their compounds, so one that has been made can seem unstable, most of all where that element is among its competing phases.", "r²SCAN can give a metal moments that are too large, or that the real one lacks, and can choose the wrong order."], "caution": "The crystal's structure or ground state is in some doubt; see the notes after the results.", "values": {"log_moment_slope_with_log_volume": 0.62, "hydrostatic_bulk_modulus_GPa": 194}, "structure": {"cell": {"a": 4.053, "c": 16.193}, "sites": [["Y", "1a", 0, 0, 0], ["Y", "2g", 0, 0, 0.255], ["Cr", "1b", 0, 0, 0.5], ["Pt", "1c", 0.5, 0.5, 0], ["Pt", "1d", 0.5, 0.5, 0.5], ["Pt", "2h", 0.5, 0.5, 0.257], ["Pt", "4i", 0, 0.5, 0.128], ["Pt", "4i", 0, 0.5, 0.3857]], "relaxed_in": "r²SCAN", "starting_structure": "a calculated one from the Alexandria database"}, "ground_state": {"method": "r²SCAN", "program": "dft", "energy_above_hull_meV_per_atom": 22, "magnetic_order": "antiferromagnetic"}, "notes_on_the_results": {"notes": ["With 2% less and more volume (steps of 0.02 in ln V), and the shape and atoms relaxed, in the same magnetic order, the pressure changes by +4.09 and −3.69 GPa, which is a bulk modulus of 194 GPa. Each 1% of volume changes a by 0.33% and c by 0.33%.", "The integral of the spin density's size, which is 0.25 μB per atom, changes by −1.26% when squeezed and by +1.21% when stretched, so d ln m/d ln V is 0.62.", "The remaining notes are on the crystal's structure and ground state.", "A non-collinear magnetic order, of which none was calculated, is likely to be lower."]}, "run_times": {"this_property": ["r²SCAN relaxation in a fixed cell, 8 runs (64 atoms, 108 k-points, spin-polarised): from 4.2 min to 13 min (both of those: 3 steps) on 16 vCPUs, summing to 72 min."]}}